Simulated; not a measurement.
{"formula": "Bi2O3", "space_group": "P2_1/c", "property": "barrier to an ion's migration", "of": {"ion": "O", "charge": -2, "mechanism": "vacancy", "path": "the easiest"}, "method": {"name": "r²SCAN in a supercell, on paths from nudged elastic bands in the learned potential PET-MAD", "program": "The DFT code, with UPET 0.3.1 and ASE 3.30 for the paths", "known_error": "For doubly charged ions in crystals without moments we have compared only four barriers with measurements, which plain r²SCAN missed by 0.1 to 0.3 eV, three of them too low."}, "notes": ["The barrier is the least energy, above the lowest form of one isolated vacancy, at which the hops that were found join into an endless path. The energy to make the vacancy, its binding to other defects, and zero-point motion are left out.", "The supercell has 80 atoms and repeats every 11.1 Å, with the crystal's lattice held. The vacancy is made by removing O²⁻, against a uniform background charge, so no polaron goes with it.", "The potential's own values come from structures that the learned potential PET-MAD relaxed and DFT didn't. The potential was trained on r²SCAN, and has no notion of charge.", "An element's sites are numbered in the order in which the structure lists them.", "Fixed settings of the search for hops, unless a run says otherwise: BFGS relaxes the defect's forms to 0.015 eV/Å or for 150 steps, whichever comes first. A band starts with 5 to 9 images between its ends, and has springs of 1 eV/Å² and the improved tangent. FIRE moves it to 0.3 eV/Å or for 25 steps, and then, with its top image climbing and looser limits for the others, to 0.04 eV/Å or for 80 steps. A band that passes a resting place is split there. A top image that hasn't settled is then moved on its own, by BFGS. A hop is given up if its ends relax to other places, if over 0.12 eV/Å is left on its top image, or if an atom jumps over 2.2 Å between images. In a larger cell BFGS relaxes each form and saddle to 0.01 eV/Å or for 110 steps, with a saddle kept from moving along its band. Any band still running 120 minutes into the search is stopped, and so is any relaxation at 180 minutes.", "Fixed settings of DFT's correction of a hop: it takes up to 10 quasi-Newton steps, which start from the potential's force constants and move no atom over 0.2 Å. They end once the next is predicted to change the energy by under 0.02 eV, or 0.06 after the last that is allowed, and that change is added. A saddle whose first forces reach 0.15 eV/Å (rms) is also tested by a step off it, if any step is left.", "The values leave out spin–orbit coupling.", "The remaining notes are on the crystal's structure and ground state.", "With spin–orbit coupling a gap in r²SCAN is usually too narrow, so it needn't be nearer the real one than the gap without."], "caution": "Some of these results are doubtful; see the notes after them.", "structure": {"cell": {"a": 5.869, "b": 8.224, "c": 7.514, "beta": 112.92}, "sites": [["Bi", "4e", 0.0239, 0.1822, 0.3624], ["Bi", "4e", 0.4588, 0.5418, 0.723], ["O", "4e", 0.2321, 0.5287, 0.991], ["O", "4e", 0.265, 0.5478, 0.373], ["O", "4e", 0.2771, 0.1964, 0.2086]], "relaxed_in": "r²SCAN", "starting_structure": "a measured one from the Crystallography Open Database"}, "values": {"barrier_eV": 0.86, "path_crosses_the_crystal": "along [1 0 −1]", "hops_calculated_in_DFT": [{"between": "O3 and O1", "length_Å": 2.9, "saddle_above_the_lowest_form_eV": 0.67}, {"between": "O1 and O1", "length_Å": 2.82, "saddle_above_the_lowest_form_eV": 0.76}, {"between": "O3 and O2", "length_Å": 3.22, "saddle_above_the_lowest_form_eV": 0.86}, {"between": "O3 and O2", "length_Å": 3.15, "direction": "along ⟨021⟩", "saddle_above_the_lowest_form_eV": 1.04}], "energy_above_the_lowest_form_eV": {"O3": 0.0, "O2": 0.28}, "neighbours_of_the_moving_ion": {"at_the_limiting_saddle": "1 Bi at 2.08 Å, 2 more Bi at 2.57 to 2.66 Å and 3 O at 2.73 to 3.13 Å", "nearest_other_atom_there": "Bi at 3.01 Å", "nearest_Bi_there_had_they_not_moved": "1.90 Å", "nearest_Bi_when_it_is_on_its_lattice_site": "3 at 2.15 to 2.43 Å"}, "by_the_learned_potential_alone": {"barrier_without_size_correction_eV": 0.9, "energies_along_the_limiting_hop_without_size_correction_eV": [0.0, 0.13, 0.42, 0.73, 0.9, 0.76, 0.5, 0.27, 0.34, 0.49, 0.44, 0.41], "limiting_hop_bows_by_Å": 0.5}}, "ground_state": {"method": "r²SCAN", "program": "dft", "energy_above_hull_meV_per_atom": 0, "magnetic_order": "none"}, "notes_on_the_results": {"notes": ["As the potential relaxes it in this supercell, without DFT, the vacancy is lowest at O3. It is 0.25 eV higher at O2 and 0.42 eV higher at O1.", "The path also needs 1 other kind of hop, with a lower saddle, which this calculation left to the potential.", "The barrier isn't corrected for the strain between the defect and its periodic copies, which is often worth 0.1 eV. The potential's correction, from a cell of 320 atoms (16.4 Å), wasn't applied, since its energies, on structures that it relaxed and DFT didn't, shift there against each other by up to 0.15 eV, which for an anion's vacancy may come from a change of its charge in the potential, and not from strain. By a sum over point charges, the charge's interaction with its copies makes the barrier too high by about 0.4 eV divided by the static permittivity, which wasn't calculated.", "In the potential, and before any correction for the cell's size, the limiting hop has a resting place on the way, 0.64 eV below the saddle.", "On the potential's vacancy and saddle, r²SCAN found forces of 0.10 eV/Å (rms). Relaxing them in r²SCAN moved atoms by up to 0.13 Å. That took 1 step for the vacancy and 1 step for the saddle.", "Joining hops into one network in all three directions takes 1.04 eV, by a calculation that rests partly on structures which only the potential relaxed.", "In the supercell the potential has 0.90 eV for the saddle that limits its own easiest path, and on the same structures, with no atom moved, a second potential, PET-OMat, has 0.65 eV.", "The search follows a limited number of forms and hops, and can miss a lower path. Of 18 candidate hops, 9 were followed to a saddle.", "The remaining notes are on the crystal's structure and ground state.", "Without spin–orbit coupling, a wide gap in r²SCAN of an oxide of Bi is typically within about 10% of the measured edge of absorption."]}, "run_times": {"this_property": ["The learned potential PET-MAD, relaxations and nudged elastic bands for a vacancy's hops (79 atoms, at least 9 paths, minima and saddles relaxed again with 319 atoms): 8.2 min on 16 vCPUs (Intel Xeon).", "The learned potential PET-MAD, finite-difference Hessian to precondition DFT's steps, 6 runs (79 atoms): 49 to 59 s each on 4 vCPUs (AMD EPYC), summing to 5.6 min.", "r²SCAN single point, 12 runs (79 atoms, 1 k-point, charged cell): 25 to 33 s each on 4 vCPUs (AMD EPYC), summing to 6.1 min.", "Together these used 3.0 vCPU-hours."]}}